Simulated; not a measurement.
{"formula": "GeSi", "space_group": "F-43m", "property": "a dopant's or impurity's charge states, levels and formation energy", "of": {"defect": "interstitial Ag"}, "series": ["Guests between the atoms in GeSi (F-43m)", "Ag between the atoms in different crystals"], "results": {"r²SCAN": {"method": {"name": "r²SCAN supercell at one k-point, searched from several starting structures in PBEsol, corrected for its size, and set against HSE06's band edges, with the energies of the states that are stable or nearly so from a larger supercell of 128 atoms at four k-points", "program": "VASP 6.6.1 for the supercells and the alignment of the band edges, and our DFT code for the host's permittivities, gap in HSE06 and competing phases, with our own scripts for the search, the relaxations and the size correction", "known_error": "As it's run here, against 10 measured levels of interstitials (all in Si or Ge), this method was 0.08 eV off on average, or 7% of the gap (18% at worst), where guessing mid-gap is 27% off. Any that it didn't find in the gap (2) count as at its edge. That passed our mark. As it's run here, against 33 measured levels of 4d and 5d metals on a site (21 in Si or Ge), this method was 0.18 eV off on average, or 14% of the gap (35% at worst), and mostly too high, where guessing mid-gap is 26% off. Any that it didn't find in the gap (5) count as at its edge. That passed our mark. The tests of the method as it's run here weren't blind: the calculation, and our rules for which values count, were refined after results on those cases had been seen, though nothing was fitted to them. Formation energies were checked only for 8 interstitial 3d metals in Si, and were 0.43 eV (16%) from measured ones on average, and mostly too low.", "formation_energies": "They are VASP's, all lowered by 0.02 eV, which is our DFT code's difference from it on single points at a charge of +1, each with its own elements. That is because VASP's PAW files here are lighter."}, "values": {"host_band_gap_in_HSE06_eV": 1.09, "stable_charges": [1, 0], "transition_levels": [{"charges": "+1/0", "rests_on": "a hydrogen-like model with r²SCAN's band mass", "above_valence_band_eV": 1.07, "below_conduction_band_eV": 0.02, "kind": "shallow donor"}], "formation_energy_with_fermi_level_at_valence_band_top_eV": {"+1": 1.95, "0": 3.02}, "formation_energy_with_fermi_level_in_mid_gap_eV": 2.49, "growth_for_these_energies": {"favours_the_defect": "most", "chemical_potentials_from_elements_at_0_K_eV": {"Ag": 0.0}, "in_equilibrium_with": ["elemental Ag"]}}, "bader_charges": {"method": "Bader's partition of r²SCAN's density in our DFT code, on VASP's structures and spins, in units of e. They are usually much smaller than formal charges.", "by_the_cell's_charge": {"+1": {"guest": 0.04, "nearest_neighbours": [{"element": "Ge", "count": 6, "mean_charge": -0.32, "in_the_perfect_crystal": -0.35}, {"element": "Si", "count": 4, "mean_charge": 0.24, "in_the_perfect_crystal": 0.35}]}}}, "second_code": {"method": "Our DFT code repeated the stable states in r²SCAN as single points on VASP's structures and spins, with its own PAW files and its own energies of the elements. It then searched each for a lower electronic state, with the spin free and the atoms held. The structures, the band edges, any change in a larger supercell and any hydrogen-like estimate are taken from the first calculation, so those aren't checked.", "formation_energy_from_the_elements_in_mid_gap": {"VASP_eV": 2.52, "dft_eV": 2.49, "difference_as_percent": -0.9}, "search_by_charge": {"+1": "It found no state more than 0.05 eV lower."}}}, "HSE06": {"method": {"name": "HSE06 supercell at one k-point, with the atoms relaxed from where r²SCAN left them after a search in PBEsol, and corrected for its size, with r²SCAN's changes of energy in a larger supercell of 128 atoms at four k-points", "program": "Our DFT code, after the semilocal runs in VASP 6.6.1, with our own scripts for the search, the relaxations and the size correction", "known_error": "As it's run here, against 9 measured levels of interstitials (all in Si or Ge), this method was 0.13 eV off on average, or 12% of the gap (28% at worst), where guessing mid-gap is 26% off. Any that it didn't find in the gap (2) count as at its edge. That missed our pass mark, since it lacked over a fifth of the levels. It gave no value for 1 more. As it's run here, against 33 measured levels of 4d and 5d metals on a site (21 in Si or Ge), this method was 0.12 eV off on average, or 10% of the gap (32% at worst), and mostly too high, where guessing mid-gap is 26% off. Any that it didn't find in the gap (6) count as at its edge. That passed our mark. The tests of the method as it's run here weren't blind: the calculation, and our rules for which values count, were refined after results on those cases had been seen, though nothing was fitted to them."}, "values": {"host_band_gap_eV": 1.09, "stable_charges": [1, 0], "transition_levels": [{"charges": "+1/0", "above_valence_band_eV": 1.06, "below_conduction_band_eV": 0.03, "doubt": "One of its states may have a widely spread carrier, so it is less sure"}]}}, "DD-RSH-CAM": {"method": {"name": "DD-RSH-CAM supercell at one k-point, with the atoms relaxed from where r²SCAN left them after a search in PBEsol, and corrected for its size, with r²SCAN's changes of energy in a larger supercell of 128 atoms at four k-points", "program": "Our DFT code, after the semilocal runs in VASP 6.6.1, with our own scripts for the search, the relaxations and the size correction", "known_error": "As it's run here, against 9 measured levels of interstitials (all in Si or Ge), this method was 0.23 eV off on average, or 20% of the gap (54% at worst), and mostly too high, where guessing mid-gap is 26% off. Any that it didn't find in the gap (2) count as at its edge. That missed our pass mark, since it lacked over a fifth of the levels. It gave no value for 1 more. As it's run here, against 31 measured levels of 4d and 5d metals on a site (21 in Si or Ge), this method was 0.17 eV off on average, or 13% of the gap (32% at worst), and mostly too high, where guessing mid-gap is 25% off. Any that it didn't find in the gap (6) count as at its edge. That passed our mark. It gave no value for 2 more. The tests of the method as it's run here weren't blind: the calculation, and our rules for which values count, were refined after results on those cases had been seen, though nothing was fitted to them."}, "values": {"host_band_gap_eV": 1.01, "stable_charges": [1, 0], "transition_levels": [{"charges": "+1/0", "above_valence_band_eV": 0.96, "below_conduction_band_eV": 0.04, "doubt": "One of its states may have a widely spread carrier, so it is less sure"}]}}}, "agreement": "The functionals r²SCAN, HSE06 and DD-RSH-CAM agree that this defect can turn positive (a donor level), and that it is stable at a charge of +1 and 0. A level counts here however deep it is, and needn't dope the crystal. The one level that can be compared is (+1/0): r²SCAN, HSE06 and DD-RSH-CAM put it 98%, 97% and 95% of the way up their gaps, and differ by 3% of the gap. In r²SCAN it is taken as shallow, with a hydrogen-like model's depth. These results aren't independent: the hybrids start from r²SCAN's structures and spins, or from each other's, and try no other charge, and r²SCAN takes HSE06's band edges.", "formation_energy_from_the_elements_in_mid_gap": {"about": "The guest comes from its element at 0 K, and any atom that it replaces returns to its own, so no compound limits their chemical potentials. The Fermi level is in the middle of HSE06's gap, and each method has its own lowest charge there. The elements have r²SCAN's structures and magnetic orders in each method, but for weak moments and moves worth under 0.05 eV, and any change that r²SCAN found in a larger supercell is added in each. Unless it's noted otherwise, the r²SCAN and rev-vdW-DF2 values are VASP's, shifted by our DFT code's difference from it on single points in r²SCAN. The HSE06 value comes from the same code and supercells as its levels, with no dispersion forces. The rev-vdW-DF2 value comes from single points in VASP on r²SCAN's structures and spins, at each charge within 0.5 eV of the lowest in r²SCAN. HSE06's and rev-vdW-DF2's formation energies haven't been checked against measurements.", "r²SCAN": {"program": "VASP, shifted towards our DFT code", "charge": 1, "energy_eV": 2.49}, "HSE06": {"program": "our DFT code", "charge": 1, "energy_eV": 2.42, "by_charge_with_fermi_level_at_valence_band_top_eV": {"+1": 1.88, "0": 2.94}}, "rev-vdW-DF2": {"program": "VASP, shifted towards our DFT code", "charge": 1, "energy_eV": 2.42}, "agreement": {"on_the_sign": "they agree", "spread_eV": 0.07, "spread_as_percent_of_the_mean_size": 3}}, "explaining_quantities": {"about": "These are for the first supercell, and the charges that came out stable, except those whose energy is only an estimate. Each functional relaxes from the last one's structure, and stops once it's predicted to gain under 8 meV more (16 in r²SCAN, after its first step), so distances may be a few hundredths of an Å off its own minimum, or still the last one's. One k-point can split bonds that should be equal, by as much as 6% for a soft centre in a narrow gap, and so a splitting of that size doesn't show a real distortion. A guest's move off its site may be false too. Orbitals are Kohn–Sham ones at the supercell's one k-point, which misses the band edges, and count from that functional's own valence-band top with no correction for the cell's charge, so they aren't transition levels. The nearest atoms needn't all be bonded.", "host_band_edges_on_r²SCAN's_structure_with_the_mean_potentials_aligned": {"r²SCAN": {"valence_band_top_eV": 0.0, "conduction_band_bottom_eV": 0.78}, "HSE06": {"valence_band_top_eV": -0.21, "conduction_band_bottom_eV": 0.89}}, "host_static_permittivity_in_r²SCAN_principal_values": [13.0, 13.0, 13.0], "r²SCAN": {"moments_and_shares": "within VASP's atomic spheres", "by_charge": {"+1": {"no_atom_moved_in_this_functional": true, "nearest_atoms_Å": {"Si": [2.51, 2.52, 2.52, 2.53], "Ge": [2.76, 2.8, 2.83, 2.84, 2.85, 2.89]}, "largest_move_of_a_host_atom_Å": 0.15, "the_cell's_moment_μB": 0, "highest_filled_orbital": {"eV": -0.2, "percent_on_the_guest": 1}, "lowest_empty_orbital": {"eV": 0.99, "percent_on_the_guest": 22}}}}, "HSE06": {"moments_and_shares": "Hirshfeld's and Voronoi's, in our DFT code", "by_charge": {"+1": {"nearest_atoms_Å": {"Si": [2.5, 2.51, 2.52, 2.54], "Ge": [2.77, 2.81, 2.84, 2.84, 2.86, 2.9]}, "largest_move_of_a_host_atom_Å": 0.15, "the_cell's_moment_μB": 0, "highest_filled_orbital": {"eV": -0.28, "percent_on_the_guest": 1}, "lowest_empty_orbital": {"eV": 1.38, "percent_on_the_guest": 8}}, "0": {"no_atom_moved_in_this_functional": true, "nearest_atoms_Å": {"Si": [2.5, 2.5, 2.52, 2.53], "Ge": [2.77, 2.81, 2.83, 2.83, 2.85, 2.87]}, "largest_move_of_a_host_atom_Å": 0.14, "the_cell's_moment_μB": 1, "moment_on_the_guest_μB": 0.09, "highest_filled_orbital": {"eV": 1.1, "percent_on_the_guest": 9}, "lowest_empty_orbital": {"eV": 1.44, "percent_on_the_guest": 7}}}}, "DD-RSH-CAM": {"moments_and_shares": "Hirshfeld's and Voronoi's, in our DFT code", "by_charge": {"+1": {"nearest_atoms_Å": {"Si": [2.51, 2.52, 2.53, 2.54], "Ge": [2.78, 2.81, 2.84, 2.84, 2.86, 2.9]}, "largest_move_of_a_host_atom_Å": 0.15, "the_cell's_moment_μB": 0, "highest_filled_orbital": {"eV": -0.25, "percent_on_the_guest": 1}, "lowest_empty_orbital": {"eV": 1.3, "percent_on_the_guest": 7}}, "0": {"nearest_atoms_Å": {"Si": [2.51, 2.51, 2.53, 2.54], "Ge": [2.78, 2.82, 2.83, 2.84, 2.85, 2.87]}, "largest_move_of_a_host_atom_Å": 0.14, "the_cell's_moment_μB": 1, "moment_on_the_guest_μB": 0.07, "highest_filled_orbital": {"eV": 0.97, "percent_on_the_guest": 7}, "lowest_empty_orbital": {"eV": 1.35, "percent_on_the_guest": 6}}}}}, "structure": {"host": {"relaxed_in": "r²SCAN", "relaxed_by": "our DFT code", "cell": {"a": 5.547}, "sites": [["Ge", "4a", 0, 0, 0], ["Si", "4c", 0.25, 0.25, 0.25]], "starting_structure": "a calculated one from the Materials Project"}, "defect_in_r²SCAN": {"supercell_vectors_Å": [[-8.32, 0.0, 8.32], [0.0, 8.32, 8.32], [-8.32, 8.32, 0.0]], "the_16_nearest_atoms_from_the_guest_by_charge_Å": {"+1": [["Si", 1.45, -1.4, 1.49], ["Si", 1.41, 1.51, -1.44], ["Si", -1.5, -1.39, -1.47], ["Si", -1.45, 1.51, 1.43], ["Ge", -0.02, -2.76, 0.0], ["Ge", 2.8, 0.05, 0.03], ["Ge", -0.05, 0.06, -2.83], ["Ge", 0.0, 0.05, 2.84], ["Ge", -2.85, 0.06, -0.02], ["Ge", -0.02, 2.89, -0.01], ["Si", 1.37, -4.1, -1.4], ["Si", -1.42, -4.1, 1.4], ["Si", 4.14, -1.33, -1.39], ["Si", 1.37, -1.33, -4.16], ["Si", -1.42, -1.33, 4.17], ["Si", -4.19, -1.33, 1.4]]}}}, "notes": {"on all the methods": ["Charges from +3 to −1 were calculated, in a supercell of 54 atoms whose images lie 11.8 Å apart. There, at one mean-value k-point, away from Γ, VASP relaxed 48 defect structures with PBEsol, and then, with r²SCAN, the best at each charge that the defect held. A relaxation stops, often at its first step in the second functional, once it is predicted to gain under 4 meV more in the first or 8 meV in the second (16 after its first step), and that gain is counted. One that runs out of steps may have up to 50 meV left. The size correction (after Kumagai and Oba) uses a static permittivity of 13.0. Of the structures in PBEsol, 36 began from random places, at charges of +1, 0 and −1, and seven of these came to no usable end. Where PBEsol left other forms near the best there, the lowest few were relaxed in r²SCAN too. That stage found no clearly lower state that is counted.", "Only its likeliest places and some random ones were calculated, so a lower one may have been missed.", "A guest that takes a host atom's site, and leaves that atom between the others, can count as this defect too, but the search often misses such forms. The values aren't compared with those of the two as separate defects, which may cost less.", "Only the nearest neighbours are listed, so longer bonds may be left out.", "Every value leaves out spin–orbit coupling, which in r²SCAN narrows the host's gap by 0.06 eV (7%).", "The host was relaxed with its symmetry kept. On a coarser k-mesh that both codes took, VASP's gap with the supercell's PAW files differs from our DFT code's in HSE06 by +0.009 eV (+0.9%), and in DD-RSH-CAM by +0.058 eV (+5.8%). The conduction-band bottom is set by our DFT code's gap, so depths below it from VASP's cells would change by as much against VASP's own.", "DD-RSH-CAM's share of exact exchange comes from the electronic permittivity in r²SCAN, and wasn't made self-consistent. Fitted to the screening in the random-phase approximation on r²SCAN's bands, its inverse range is 1.22 Å⁻¹.", "The search can still miss a lower structure. In 91 settled defects of a random sample, twelve further random starting structures at each charge that they held lowered the least energy at some Fermi level by over 0.1 eV in 11, in r²SCAN's first supercell. The median of those falls was 0.4 eV (17% of the gap), and the largest 1.9 eV. Counting unstable charges too, 27 of 424 states fell by over 0.1 eV. This record's values include no such further random structures.", "To scale any error here, 0.1 eV is 9.1% of this crystal's gap in HSE06. The tests and other runs of ours that the methods' notes cite mostly used earlier builds of the programs."], "on r²SCAN": ["Aligned by the mean electrostatic potential, HSE06's valence-band top lies 0.21 eV below r²SCAN's, and its conduction-band bottom 0.11 eV above r²SCAN's, whose gap is 0.78 eV with the supercell's settings. Unless it is said below, a deep level stays put while those edges move, so its depth changes by that edge's shift.", "With r²SCAN, VASP also relaxed the states that are stable or nearly so in a larger supercell, of 128 atoms whose images lie 15.7 Å apart, and corrected them likewise. That changed their energies by −0.01 eV at +1 and −0.07 eV at 0. In that cell they and the perfect crystal were last relaxed with four k-points in place of one, which by itself changed their energies by up to 0.01 eV, except that a state with a trapped or a widely spread carrier kept one, and takes that change from a state without it. The results include those changes, while the structures are the first cell's. Any other charge takes the change of the nearest one that was repeated. Counting from the valence-band top, the first cell alone gave (+1/0) shallow, about 0.022 eV from the conduction-band bottom by a hydrogen-like model.", "The level (+1/0) is shallow: no deeper state of its electron was found by a search that began in PBEsol, and a hydrogen-like model with a calculated band mass of 0.28 free-electron masses binds it by roughly 0.022 eV.", "At a charge of +1, it has 4 Si at 2.51 to 2.53 Å and 6 Ge at 2.76 to 2.89 Å.", "Where Ag has a partly filled d or f shell, its levels are less sure, since r²SCAN misplaces such a shell.", "With the Fermi level at the valence-band top, the formation energy is 4.50 eV at a charge of −1. By these runs that charge is never stable, and in a larger cell the defect may not keep it.", "The chemical potentials rest on energies at 0 K in r²SCAN, by our DFT code, of the elements, the host and any competing phases, each relaxed within its symmetry and searched for lower magnetic states in small cells. Those phases were picked from lists of known and predicted crystals by earlier calculations and learned potentials' estimates, so one may have been missed. Unmeasured cells that seem to be only the host with a little of the guest weren't counted."], "on HSE06": ["Our DFT code then relaxed the perfect cell and three of the defect's structures in HSE06, on the same lattice. The perfect cell's atoms hardly moved. The valence-band top is the perfect cell's highest level, moved by HSE06's step from its k-point to the true top, and the gap of 1.1 eV is HSE06's by our DFT code.", "A carrier is widely spread in the hybrid. Such an electron's level is less sure, and for interstitial 3d metals in Si has come out too shallow.", "At each structure's end our DFT code searched for a lower electronic state, with the net spin free. The atoms were held in that search, so it can miss a state that is lower only once they have moved. For the states that count it found none more than 0.03 eV lower.", "With r²SCAN, VASP also relaxed the states that are stable or nearly so in a larger supercell, of 128 atoms whose images lie 15.7 Å apart, and corrected them likewise. That changed their energies by −0.01 eV at +1 and −0.07 eV at 0. In that cell they and the perfect crystal were last relaxed with four k-points in place of one, which by itself changed their energies by up to 0.01 eV, except that a state with a trapped or a widely spread carrier kept one, and takes that change from a state without it. HSE06 wasn't run in that cell, and its energies at those charges are given the same changes. Any other charge takes the change of the nearest one that was repeated.", "As the Fermi level rises through the gap, the defect's charge goes from +1 to 0. (+1/0) lies 1.06 eV above the valence-band top and 0.03 eV below the conduction-band bottom. No negative state was found to be stable in the gap (though the crossing (0/−1) lies only 0.32 eV inside the conduction band).", "Counting from the valence-band top, the study from r²SCAN's energies, in the same gap, has (+1/0) shallow, about 0.022 eV from the conduction-band bottom by a hydrogen-like model.", "At a charge of +1, it has 4 Si at 2.50 to 2.54 Å and 6 Ge at 2.77 to 2.90 Å. At a charge of 0, with one unpaired electron and 33% of the atoms' spin on one Ag, two Ge and three Si, it has 4 Si at 2.50 to 2.53 Å and 6 Ge at 2.77 to 2.87 Å.", "The defect's own relaxation in HSE06 gained 0.00 eV at +1, 0.00 eV at 0 and 0.00 eV at −1. At a charge of 0 a carrier has a wide orbital, which in so small a cell gains up to 0.11 eV too much by exchange with itself, so it may be bound that much less.", "Where Ag has a partly filled d or f shell, its levels are less sure, since its starting structures and spins come from semilocal functionals, and a hybrid too can misplace such a shell."], "on DD-RSH-CAM": ["Our DFT code then relaxed the perfect cell and three of the defect's structures in DD-RSH-CAM, on the same lattice. The perfect cell's atoms hardly moved. The valence-band top is the perfect cell's highest level, moved by DD-RSH-CAM's step from its k-point to the true top, and the gap of 1.0 eV is DD-RSH-CAM's by our DFT code. DD-RSH-CAM's share of exact exchange falls from 100% at short range to 8% at long range, which is the inverse of the crystal's electronic permittivity, and is half way between at 0.4 Å.", "A carrier is widely spread in the hybrid. Such an electron's level is less sure, and for interstitial 3d metals in Si has come out too shallow.", "At each structure's end our DFT code searched for a lower electronic state, with the net spin free. The atoms were held in that search, so it can miss a state that is lower only once they have moved. For the states that count it found none more than 0.03 eV lower.", "With r²SCAN, VASP also relaxed the states that are stable or nearly so in a larger supercell, of 128 atoms whose images lie 15.7 Å apart, and corrected them likewise. That changed their energies by −0.01 eV at +1 and −0.07 eV at 0. In that cell they and the perfect crystal were last relaxed with four k-points in place of one, which by itself changed their energies by up to 0.01 eV, except that a state with a trapped or a widely spread carrier kept one, and takes that change from a state without it. DD-RSH-CAM wasn't run in that cell, and its energies at those charges are given the same changes. Any other charge takes the change of the nearest one that was repeated.", "As the Fermi level rises through the gap, the defect's charge goes from +1 to 0. (+1/0) lies 0.96 eV above the valence-band top and 0.04 eV below the conduction-band bottom. No negative state was found to be stable in the gap.", "Counting from the valence-band top, the study from r²SCAN's energies, in HSE06's gap of 1.1 eV, has (+1/0) shallow, about 0.022 eV from the conduction-band bottom by a hydrogen-like model.", "At a charge of +1, it has 4 Si at 2.51 to 2.54 Å and 6 Ge at 2.78 to 2.90 Å. At a charge of 0, with one unpaired electron, it has 4 Si at 2.51 to 2.54 Å and 6 Ge at 2.78 to 2.87 Å.", "In DD-RSH-CAM some of the charge is in a band at a charge of −1, so that state is left out.", "The defect's own relaxation in DD-RSH-CAM gained 0.00 eV at +1 and 0.00 eV at 0. At a charge of 0 a carrier has a wide orbital, which in so small a cell gains up to 0.14 eV too much by exchange with itself, so it may be bound that much less.", "Where Ag has a partly filled d or f shell, its levels are less sure, since its starting structures and spins come from semilocal functionals, and a hybrid too can misplace such a shell."]}, "run_times": ["HSE06 single point, with a search for lower states, in our DFT code (54 atoms): 12 s on one H200.", "HSE06 relaxation, with a search for lower states, in our DFT code (54 atoms): 13 s on one H200.", "HSE06 band edges of the host in our DFT code (2 atoms): 5 s on 16 vCPUs (AMD EPYC).", "HSE06 relaxation, with a search for lower states, in our DFT code, 3 runs (55 atoms): 153 to 262 s each on 8 vCPUs (AMD EPYC).", "DD-RSH-CAM single point, with a search for lower states, in our DFT code (54 atoms): 16 s on one H200.", "DD-RSH-CAM relaxation, with a search for lower states, in our DFT code (54 atoms): 13 s on one H100.", "DD-RSH-CAM band edges of the host in our DFT code (2 atoms): 7 s on 16 vCPUs (AMD EPYC).", "DD-RSH-CAM relaxation, with a search for lower states, in our DFT code, 3 runs (55 atoms): 231 to 325 s each on 8 vCPUs (AMD EPYC).", "HSE06 single point of a reference in our DFT code (1 atoms): 9 s on 8 vCPUs (AMD EPYC).", "r²SCAN single point, with a search for lower states, in our DFT code, 2 runs (54 to 55 atoms): 32 to 37 s each on 8 vCPUs (AMD EPYC).", "r²SCAN single point of a reference in our DFT code (1 atoms): 5 s on 8 vCPUs (AMD EPYC)."]}